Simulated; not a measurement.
{"formula": "Ca2N2Br", "space_group": "C2/c", "property": "electric field gradients and quadrupole couplings", "method": {"name": "r²SCAN", "program": "dft", "known_error": "In our tests on 74 crystals, 83 quadrupole couplings of various elements lay typically 10% from the measured ones, and within 25% four times in five, though small ones can be far off."}, "notes": ["The gradients are for atoms at rest. Vzz is the tensor's principal value of largest size. A coupling is the size of eQVzz/h, for the isotope's tabulated quadrupole moment Q (Stone, IAEA, INDC(NDS)-0833, 2021)."], "caution": "Some of these results are doubtful; see the notes after them.", "structure": {"cell": {"a": 14.399, "b": 3.945, "c": 6.508, "beta": 102.61}, "sites": [["Ca", "8f", 0.1553, 0.2021, 0.1626], ["N", "8f", 0.222, 0.3657, 0.5279], ["Br", "4e", 0, 0.7459, 0.25]], "relaxed_in": "r²SCAN", "starting_structure": "a calculated one from the Alexandria database"}, "values": {"sites": {"Ca": {"Vzz_1e21_V_per_m2": 2.06, "asymmetry": 0.72, "isotope": "43Ca", "quadrupole_coupling_size_MHz": 2.03, "highest_NQR_line_MHz": 0.411}, "N": {"Vzz_1e21_V_per_m2": -7.58, "asymmetry": 0.2, "isotope": "14N", "quadrupole_coupling_size_MHz": 3.75, "highest_NQR_line_MHz": 3.0}, "Br": {"Vzz_1e21_V_per_m2": 6.83, "asymmetry": 0.38, "Vzz_axis": "at 44° to its shortest bond (to Ca)", "isotope": "79Br", "quadrupole_coupling_size_MHz": 51.0, "highest_NQR_line_MHz": 26.1}}}, "ground_state": {"method": "r²SCAN", "program": "dft", "energy_above_hull_meV_per_atom": 47, "magnetic_order": "none"}, "notes_on_the_results": {"notes": ["By Löwdin's projections, Br's p orbital along the axis of Vzz holds 1.78 electrons, and the two across it 1.84 each on average. These counts move charge from anions to cations, so they compare only between sites with like neighbours, and to about 0.03 electron. In our tests an imbalance of under 0.2 electron followed the gradient poorly.", "At Ca and N, a coarser mesh of k-points may change the gradient by up to a quarter, or by 0.04 × 10²¹ V/m² where it is small."]}, "run_times": {"this_property": ["r²SCAN single point with electric field gradients, 2 runs (10 atoms): 19 s (1,080 k-points) and 34 s (2,304 k-points) on 16 vCPUs (Intel Xeon).", "r²SCAN single point (10 atoms, 540 k-points): 13 s on 16 vCPUs (Intel Xeon).", "Together these used 18 vCPU-minutes."]}}